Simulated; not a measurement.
{"formula": "Ni2TiIn", "space_group": "Fm-3m", "property": "surface energy and work function", "of": {"face": "(1 1 1)", "termination": "half a plane of In, with Ni at 0.88 Å beneath it as cut"}, "method": {"name": "r²SCAN on a slab", "program": "dft", "known_error": "In our r²SCAN tests, work functions were 0.2 eV too low on average and up to 0.7 (37 faces of 16 crystals), and five elements' mean surface energies within 21% of measurement; compounds' are untested."}, "notes": ["The slab has no spin, so any moment that Ni would take up at the face is left out.", "The surface stress is rough: in our test on one face of a metal, it went from 0.8 to 1.9 N/m with the mesh and the thickness.", "The cut leaves half of one plane on each side, and a face that ends in a whole plane can have very different values.", "The cut breaks 25.1 Ni–In (2.63 Å), 18.8 Ni–Ni (3.03 Å), 18.8 Ti–In (3.03 Å) and 12.5 Ni–Ti (2.63 Å) bonds per nm², for the two new faces together.", "The slab is bare and stoichiometric. A learned potential (PET-OMat) chose its cut and starting positions, from which r²SCAN relaxed it. A reconstruction may have been missed, and no other thickness was tried."], "caution": "The crystal's structure or ground state is in some doubt; see the notes after the results.", "structure": {"cell": {"a": 6.067}, "sites": [["Ni", "8c", 0.25, 0.25, 0.25], ["Ti", "4a", 0, 0, 0], ["In", "4b", 0.5, 0.5, 0.5]], "relaxed_in": "r²SCAN", "starting_structure": "a calculated one from the Materials Project", "slab": {"atoms": 32, "thickness_A": 14.0, "surface_cell": {"a": 4.29, "b": 7.43, "gamma": 90.0}}}, "values": {"surface_energy_J_per_m2": 1.97, "work_function_eV": 4.63, "tensile_surface_stress_averaged_over_directions_N_per_m": 3.3, "outer_atoms_move_out_from_slab_middle_A": {"In": -0.03}}, "ground_state": {"method": "r²SCAN", "program": "dft", "energy_above_hull_meV_per_atom": 22, "magnetic_order": "none"}, "notes_on_the_results": {"notes": ["Another cut of this face gives 1.99 J/m², as the mean of its two sides.", "Another cut of this face gives 1.97 J/m², as the mean of its two sides.", "The remaining notes are on the crystal's structure and ground state.", "Learned potentials relaxed some other structures of this formula and put them higher, and DFT didn't calculate them, so one may still be lower."]}, "run_times": {"this_property": ["The learned potential PET-OMat, first guess at the structure, which DFT may not use (4 atoms): 9 s on 4 vCPUs (Intel Xeon).", "The learned potential PET-OMat, screening and relaxations of candidate slabs, 3 runs (at most 112 atoms): from 23 s (1 face) to 74 s (8 faces) on 16 vCPUs (Intel Xeon), summing to 2.1 min.", "r²SCAN relaxation in a fixed cell, 6 runs (cell with vacuum): from 17 s (16 atoms, 81 k-points, 4 steps) to 80 s (40 atoms, 36 k-points, 5 steps) on 16 vCPUs (AMD EPYC), summing to 4.4 min.", "r²SCAN single point, 6 runs: from 28 s (20 atoms, 169 k-points, cell with vacuum) to 93 s (32 atoms, 104 k-points, cell with vacuum) on 16 vCPUs (AMD EPYC), summing to 5.2 min.", "r²SCAN single point, 5 runs: from 40 s (4 atoms, 3,211 k-points) to 76 s (4 atoms, 3,627 k-points) on 4 vCPUs (AMD EPYC), summing to 4.8 min.", "Together these used 3.5 vCPU-hours.", "These runs were for 6 cuts of its faces together."]}}